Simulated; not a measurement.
{"formula": "Pd9GaSb2", "space_group": "P4/mmm", "property": "plasma frequency and Fermi velocity", "method": {"name": "r²SCAN", "program": "The DFT code and BoltzTraP2 26.3.1", "known_error": "In our tests on 28 metals, its plasma frequencies missed the measured ones by 13% in the median and were mostly too high, most of all in the magnets Fe and FeSn, at 1.7 and 2.6 times the measured."}, "notes": ["BoltzTraP2 interpolated the bands from 702 irreducible k-points. The sums over the Fermi surface are at 300 K, without spin–orbit coupling. The plasma frequency is Drude's, unscreened. All electrons are taken to have one mean free path λ, which isn't calculated. Correlations that make electrons heavier are left out."], "structure": {"cell": {"a": 3.986, "c": 11.855}, "sites": [["Pd", "1a", 0, 0, 0], ["Pd", "2e", 0, 0.5, 0.5], ["Pd", "2g", 0, 0, 0.3322], ["Pd", "4i", 0, 0.5, 0.16], ["Ga", "1c", 0.5, 0.5, 0], ["Sb", "2h", 0.5, 0.5, 0.3252]], "relaxed_in": "r²SCAN", "starting_structure": "a calculated one from the Alexandria database"}, "values": {"plasma_frequency_eV": 2.93, "rms_fermi_velocity_1e5_m_per_s": 3.81, "resistivity_times_mean_free_path_1e-16_ohm_m2": 23.6, "lowest_plasma_frequency_eV": 2.41, "highest_plasma_frequency_eV": 3.16, "resistivity_times_mean_free_path_along_best_axis_1e-16_ohm_m2": 20.5, "resistivity_times_mean_free_path_along_worst_axis_1e-16_ohm_m2": 34.1}, "ground_state": {"method": "r²SCAN", "program": "dft", "energy_above_hull_meV_per_atom": 36, "magnetic_order": "none"}, "notes_on_the_results": {"notes": ["The plasma frequency is 3.16 eV in the ab plane and 2.41 along c, with a root mean square of 2.93. On their own k-mesh, these sums have 0.35 states per eV and atom at the Fermi level.", "The resistivity times λ is 20.5 × 10⁻¹⁶ Ω m² in the ab plane and 34.1 along c, with a harmonic mean of 23.6."]}, "run_times": {"this_property": ["r²SCAN single point with band energies (12 atoms, 256 k-points, bands at 50 k-points): 28 s on 4 vCPUs (AMD EPYC).", "r²SCAN single point with band energies, 6 runs (12 atoms, 256 k-points): from 13 s (bands at 126 k-points) to 29 s (bands at 320 k-points) on 16 vCPUs (AMD EPYC), summing to 2.3 min.", "BoltzTraP2, band interpolation and Boltzmann transport, 4 runs (12 atoms, 8 bands): from 4 s (50 irreducible k-points) to 8 s (702 irreducible k-points) on 4 vCPUs (AMD EPYC), summing to 21 s.", "Together these used 40 vCPU-minutes."]}}